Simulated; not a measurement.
{"formula": "Nb2O5", "space_group": "C2/c", "property": "a dopant's or impurity's charge states, levels and formation energy", "of": {"defect": "In on Nb's site"}, "series": ["Guests on Nb's site in Nb2O5 (C2/c)", "In on Nb's site in different crystals"], "results": {"r²SCAN": {"method": {"name": "r²SCAN supercell at one k-point, searched from several starting structures in PBEsol, corrected for its size, and set against HSE06's band edges, with the energies of the states that are stable or nearly so from a larger supercell of 168 atoms", "program": "VASP 6.6.1 for the supercells and the alignment of the band edges, and our DFT code for the host's permittivities, gap in HSE06 and competing phases, with our own scripts for the search, the relaxations and the size correction", "known_error": "As it's run here, against 16 measured levels of s and p elements on a site (12 in Si or Ge), this method was 0.09 eV off on average, or 7% of the gap (34% at worst), where guessing mid-gap is 31% off. That passed our mark. It gave no value for 2 more. The tests of the method as it's run here weren't blind: the calculation, and our rules for which values count, were refined after results on those cases had been seen, though nothing was fitted to them. Formation energies were checked only for 8 interstitial 3d metals in Si, and were 0.43 eV (16%) from measured ones on average, and mostly too low.", "formation_energies": "They are VASP's, all raised by 0.37 eV, which is our DFT code's difference from it on single points at a charge of −2, each with its own elements. That is because VASP's PAW files here are lighter. At a charge of 0 the shifted energy still lies about 0.16 eV below our DFT code's. The codes' difference can change with the guest's valence and bonds, so at another charge most of that shift may not apply."}, "values": {"host_band_gap_in_HSE06_eV": 4.06, "stable_charges": [0, -2], "further_charges_may_be_stable": true, "transition_levels": [{"charges": "0/-2", "above_valence_band_eV": 1.32, "below_conduction_band_eV": 2.74}], "formation_energy_with_fermi_level_at_valence_band_top_eV": {"0": 3.53, "-2": 6.18}, "formation_energy_with_fermi_level_in_mid_gap_eV": 2.12, "growth_for_these_energies": {"favours_the_defect": "most", "chemical_potentials_from_elements_at_0_K_eV": {"In": -3.31, "Nb": -7.36}, "in_equilibrium_with": ["O₂ gas at 1000 K and 1 bar", "solid InNbO₄ from the Materials Project"]}}, "bader_charges": {"method": "Bader's partition of r²SCAN's density in our DFT code, on VASP's structures and spins, in units of e. They are usually much smaller than formal charges.", "by_the_cell's_charge": {"0": {"guest": 2.06, "atom_that_it_replaces": 2.88, "nearest_neighbours": [{"element": "O", "count": 6, "mean_charge": -1.07, "in_the_perfect_crystal": -1.17}]}, "−2": {"guest": 2.07, "atom_that_it_replaces": 2.88, "nearest_neighbours": [{"element": "O", "count": 6, "mean_charge": -1.16, "in_the_perfect_crystal": -1.17}]}}}, "second_code": {"method": "Our DFT code repeated the stable states in r²SCAN as single points on VASP's structures and spins, with its own PAW files and its own energies of the elements. It then searched each for a lower electronic state, with the spin free and the atoms held. The structures, the band edges, any change in a larger supercell and any hydrogen-like estimate are taken from the first calculation, so those aren't checked.", "levels_above_valence_band": {"(0/−2)": {"VASP_eV": 1.32, "dft_eV": 1.24, "difference_as_percent_of_the_gap": -2.0}}, "formation_energy_from_the_elements_in_mid_gap": {"VASP_eV": 5.81, "dft_eV": 6.17, "difference_as_percent": 6.3}, "search_by_charge": {"0": "It found no state more than 0.05 eV lower.", "−2": "It found no state more than 0.05 eV lower."}}}, "HSE06": {"method": {"name": "HSE06 supercell at one k-point, with the atoms relaxed from where r²SCAN left them after a search in PBEsol, and corrected for its size, with r²SCAN's changes of energy in a larger supercell of 168 atoms", "program": "Our DFT code, after the semilocal runs in VASP 6.6.1, with our own scripts for the search, the relaxations and the size correction", "known_error": "As it's run here, against 18 measured levels of s and p elements on a site (13 in Si or Ge), this method was 0.08 eV off on average, or 9% of the gap (36% at worst), and mostly too high, where guessing mid-gap is 32% off. That passed our mark. The tests of the method as it's run here weren't blind: the calculation, and our rules for which values count, were refined after results on those cases had been seen, though nothing was fitted to them."}, "values": {"host_band_gap_eV": 4.08, "stable_charges": [0, -2], "further_charges_may_be_stable": true, "transition_levels": [{"charges": "0/-2", "above_valence_band_eV": 1.3, "below_conduction_band_eV": 2.78}]}}, "DD-RSH-CAM": {"method": {"name": "DD-RSH-CAM supercell at one k-point, with the atoms relaxed from where r²SCAN left them after a search in PBEsol, and from its own state with a further hole, and corrected for its size, with r²SCAN's changes of energy in a larger supercell of 168 atoms", "program": "Our DFT code, after the semilocal runs in VASP 6.6.1, with our own scripts for the search, the relaxations and the size correction", "known_error": "As it's run here, against 16 measured levels of s and p elements on a site (13 in Si or Ge), this method was 0.10 eV off on average, or 10% of the gap (42% at worst), and mostly too high, where guessing mid-gap is 31% off. That passed our mark. It gave no value for 2 more. The tests of the method as it's run here weren't blind: the calculation, and our rules for which values count, were refined after results on those cases had been seen, though nothing was fitted to them."}, "values": {"host_band_gap_eV": 4.82, "stable_charges": [0, -1, -2], "further_charges_may_be_stable": true, "transition_levels": [{"charges": "0/-1", "above_valence_band_eV": 1.61, "below_conduction_band_eV": 3.21}, {"charges": "-1/-2", "above_valence_band_eV": 2.07, "below_conduction_band_eV": 2.75}], "capture_of_a_carrier": {"charge_before": -1, "captures": "electron", "zero_phonon_line_eV": 2.75, "relaxation_energy_eV": 1.81, "mean_phonon_energy_meV": 50, "huang_rhys_factor": 35.8, "classical_barrier_to_nonradiative_capture_eV": 0.12, "emission_peak_if_radiative_eV": 0.94, "emission_width_at_300_K_eV": 0.82}}}}, "formation_energy_from_the_elements_in_mid_gap": {"about": "The guest comes from its element at 0 K, and any atom that it replaces returns to its own, so no compound limits their chemical potentials. The Fermi level is in the middle of HSE06's gap, and each method has its own lowest charge there. The elements have r²SCAN's structures and magnetic orders in each method, but for weak moments and moves worth under 0.05 eV, and any change that r²SCAN found in a larger supercell is added in each, unless the notes on HSE06 say otherwise. Unless it's noted otherwise, the r²SCAN and rev-vdW-DF2 values are VASP's, shifted by our DFT code's difference from it on single points in r²SCAN. The HSE06 value comes from the same code and supercells as its levels, with no dispersion forces. The rev-vdW-DF2 value comes from single points in VASP on r²SCAN's structures and spins, at each charge within 0.5 eV of the lowest in r²SCAN. HSE06's and rev-vdW-DF2's formation energies haven't been checked against measurements. HSE06's value rests on elemental Nb, and a hybrid is poorly suited to a metal with partly filled d bands. The shift of VASP's values is 0.37 eV upwards.", "r²SCAN": {"program": "VASP, shifted towards our DFT code", "charge": -2, "energy_eV": 6.17}, "HSE06": {"program": "our DFT code", "charge": -2, "energy_eV": 6.32, "by_charge_with_fermi_level_at_valence_band_top_eV": {"0": 7.79, "−2": 10.4}}, "rev-vdW-DF2": {"program": "VASP, shifted towards our DFT code", "charge": -2, "energy_eV": 6.14}, "agreement": {"on_the_sign": "they agree", "spread_eV": 0.18, "spread_as_percent_of_the_mean_size": 3}}, "explaining_quantities": {"about": "These are for the first supercell, and the charges that came out stable, except those whose energy is only an estimate. Each functional relaxes from the last one's structure, and stops once it's predicted to gain under 8 meV more (16 in r²SCAN, after its first step), so distances may be a few hundredths of an Å off its own minimum, or still the last one's. One k-point can split bonds that should be equal, by as much as 6% for a soft centre in a narrow gap, and so a splitting of that size doesn't show a real distortion. A guest's move off its site may be false too. Orbitals are Kohn–Sham ones at the supercell's one k-point, which misses the band edges, and count from that functional's own valence-band top with no correction for the cell's charge, so they aren't transition levels. The nearest atoms needn't all be bonded.", "host_band_edges_on_r²SCAN's_structure_with_the_mean_potentials_aligned": {"r²SCAN": {"valence_band_top_eV": 0.0, "conduction_band_bottom_eV": 3.01}, "HSE06": {"valence_band_top_eV": -0.7, "conduction_band_bottom_eV": 3.36}}, "host_static_permittivity_in_r²SCAN_principal_values": [17.1, 30.3, 58.0], "r²SCAN": {"moments_and_shares": "within VASP's atomic spheres", "nearest_atoms_of_the_replaced_atom_Å": {"O": [1.82, 1.93, 1.96, 2.06, 2.13, 2.23]}, "by_charge": {"0": {"nearest_atoms_Å": {"O": [2.11, 2.13, 2.16, 2.17, 2.21]}, "guest_off_its_site_Å": 0.1, "largest_move_of_a_host_atom_Å": 0.8, "the_cell's_moment_μB": 0, "highest_filled_orbital": {"eV": 0.57, "percent_on_the_guest": 1}, "lowest_empty_orbital": {"eV": 3.06, "percent_on_the_guest": 0}}, "-2": {"nearest_atoms_Å": {"O": [2.05, 2.11, 2.13, 2.18, 2.22]}, "guest_off_its_site_Å": 0.08, "largest_move_of_a_host_atom_Å": 0.19, "the_cell's_moment_μB": 0, "highest_filled_orbital": {"eV": -0.04, "percent_on_the_guest": 0}, "lowest_empty_orbital": {"eV": 3.09, "percent_on_the_guest": 0}}}}, "HSE06": {"moments_and_shares": "Hirshfeld's and Voronoi's, in our DFT code", "nearest_atoms_of_the_replaced_atom_Å": {"O": [1.78, 1.91, 1.94, 2.07, 2.12]}, "by_charge": {"0": {"nearest_atoms_Å": {"O": [2.13, 2.15, 2.16, 2.19, 2.2]}, "guest_off_its_site_Å": 0.11, "largest_move_of_a_host_atom_Å": 0.83, "the_cell's_moment_μB": 0, "highest_filled_orbital": {"eV": 0.57, "percent_on_the_guest": 1}, "lowest_empty_orbital": {"eV": 4.26, "percent_on_the_guest": 0}}, "-2": {"nearest_atoms_Å": {"O": [2.05, 2.13, 2.14, 2.21, 2.21]}, "guest_off_its_site_Å": 0.09, "largest_move_of_a_host_atom_Å": 0.21, "the_cell's_moment_μB": 0, "highest_filled_orbital": {"eV": -0.1, "percent_on_the_guest": 0}, "lowest_empty_orbital": {"eV": 4.25, "percent_on_the_guest": 0}}}}, "DD-RSH-CAM": {"moments_and_shares": "Hirshfeld's and Voronoi's, in our DFT code", "nearest_atoms_of_the_replaced_atom_Å": {"O": [1.77, 1.9, 1.94, 2.06, 2.12]}, "by_charge": {"0": {"nearest_atoms_Å": {"O": [2.14, 2.15, 2.16, 2.19, 2.2]}, "guest_off_its_site_Å": 0.11, "largest_move_of_a_host_atom_Å": 0.86, "the_cell's_moment_μB": 0, "highest_filled_orbital": {"eV": 0.61, "percent_on_the_guest": 0}, "lowest_empty_orbital": {"eV": 5.03, "percent_on_the_guest": 0}}, "-1": {"nearest_atoms_Å": {"O": [2.11, 2.13, 2.14, 2.16, 2.21]}, "guest_off_its_site_Å": 0.17, "largest_move_of_a_host_atom_Å": 0.25, "the_cell's_moment_μB": 1, "moment_on_the_guest_μB": 0.01, "highest_filled_orbital": {"eV": -0.18, "percent_on_the_guest": 0}, "lowest_empty_orbital": {"eV": 4.16, "percent_on_the_guest": 1}}, "-2": {"nearest_atoms_Å": {"O": [2.05, 2.14, 2.14, 2.2, 2.21]}, "guest_off_its_site_Å": 0.09, "largest_move_of_a_host_atom_Å": 0.22, "the_cell's_moment_μB": 0, "highest_filled_orbital": {"eV": -0.11, "percent_on_the_guest": 0}, "lowest_empty_orbital": {"eV": 5.03, "percent_on_the_guest": 0}}}}}, "structure": {"host": {"relaxed_in": "r²SCAN", "relaxed_by": "our DFT code", "cell": {"a": 12.795, "b": 4.893, "c": 5.577, "beta": 104.55}, "sites": [["Nb", "8f", 0.1403, 0.2423, 0.2512], ["O", "4e", 0, 0.1056, 0.25], ["O", "8f", 0.1099, 0.4453, 0.9734], ["O", "8f", 0.2055, 0.07, 0.6279]], "starting_structure": "a measured one from the Crystallography Open Database"}, "defect_in_r²SCAN": {"supercell_vectors_Å": [[6.397, -7.339, 0.03], [-7.823, -2.446, 5.362], [-4.971, -7.339, -5.421]], "the_16_nearest_atoms_from_the_guest_by_charge_Å": {"0": [["O", -1.88, -0.87, -0.07], ["O", 1.09, -1.59, -0.86], ["O", -0.78, 1.65, 1.09], ["O", 1.84, 0.94, 0.64], ["O", -0.7, 1.14, -1.7], ["O", 0.3, -0.82, 2.04], ["O", -2.07, 1.51, -1.45], ["Nb", 2.11, 0.12, 2.64], ["O", 2.29, 1.5, -2.05], ["O", -1.06, -1.59, -2.84], ["O", 2.82, -1.42, 1.46], ["Nb", -3.53, -0.11, -0.12], ["O", 0.96, 3.33, -0.75], ["O", -0.72, -3.34, 1.04], ["Nb", -0.72, -2.37, 2.59], ["Nb", 2.77, -2.39, -0.07]], "-2": [["O", -0.04, 0.99, -1.8], ["O", -1.89, -0.85, -0.09], ["O", 1.08, -1.63, -0.8], ["O", -0.79, 1.65, 1.08], ["O", 1.86, 0.94, 0.64], ["O", 0.3, -0.81, 2.04], ["Nb", 2.1, 0.11, 2.66], ["O", -1.08, -1.62, -2.79], ["O", -2.83, 1.54, -1.25], ["O", 2.81, -1.43, 1.47], ["Nb", -3.52, -0.02, -0.1], ["O", 1.01, 3.35, -0.72], ["O", -0.72, -3.34, 1.08], ["Nb", -0.71, -2.37, 2.62], ["Nb", 0.71, -2.34, -2.73], ["Nb", 2.77, -2.42, -0.06]]}}}, "notes": {"on all the methods": ["Charges from 0 to −2 were calculated, in a supercell of 70 atoms whose images lie 9.7 Å apart. There, at one mean-value k-point, away from Γ, VASP relaxed 61 defect structures with PBEsol, and then, with r²SCAN, the best at each charge that the defect held. A relaxation stops, often at its first step in the second functional, once it is predicted to gain under 4 meV more in the first or 8 meV in the second (16 after its first step), and that gain is counted. One that runs out of steps may have up to 50 meV left. The size correction (after Kumagai and Oba) uses a static permittivity of 17 to 58 by axis. Of the structures in PBEsol, 16 began from random distortions, at charges of 0 and −2, and twelve of these came to no usable end. Where PBEsol left other forms near the best there, the lowest few were relaxed in r²SCAN too. Last, at 0, 16 in PBEsol began with two of the host's O atoms joined, which led to a lower state at a charge of 0. That stage, with its finds carried to nearby charges, lowered the first supercell's own state by 0.70 eV at 0.", "No run was made at a positive charge, since the search stops where PBEsol shows no level of the defect's own for more holes, so such a state isn't ruled out.", "This In has no valence electron left to give once the defect's charge is −2, so at 0 the further holes are on the host's atoms.", "Only the nearest neighbours are listed, so longer bonds may be left out.", "Every value leaves out spin–orbit coupling, which in r²SCAN hardly changes the host's gap.", "The host was relaxed with its symmetry kept. On a coarser k-mesh that both codes took, VASP's gap with the supercell's PAW files differs from our DFT code's in HSE06 by −0.085 eV (−2.1%), and in DD-RSH-CAM by −0.088 eV (−1.8%). The conduction-band bottom is set by our DFT code's gap, so depths below it from VASP's cells would change by as much against VASP's own.", "DD-RSH-CAM's share of exact exchange comes from the electronic permittivity in r²SCAN, and wasn't made self-consistent. Fitted to the screening in the random-phase approximation on r²SCAN's bands, its inverse range is 1.41 Å⁻¹.", "The search can still miss a lower structure. In 91 settled defects of a random sample, twelve further random starting structures at each charge that they held lowered the least energy at some Fermi level by over 0.1 eV in 11, in r²SCAN's first supercell. The median of those falls was 0.4 eV (17% of the gap), and the largest 1.9 eV. Counting unstable charges too, 27 of 424 states fell by over 0.1 eV. This record's values include no such further random structures.", "To scale any error here, 0.1 eV is 2.5% of this crystal's gap in HSE06. The tests and other runs of ours that the methods' notes cite mostly used earlier builds of the programs."], "on r²SCAN": ["Aligned by the mean electrostatic potential, HSE06's valence-band top lies 0.70 eV below r²SCAN's, and its conduction-band bottom 0.35 eV above r²SCAN's, whose gap is 3.01 eV with the supercell's settings. Unless it is said below, a deep level stays put while those edges move, so its depth changes by that edge's shift.", "With r²SCAN, VASP also relaxed the states that are stable or nearly so in a larger supercell, of 168 atoms whose images lie 12.8 Å apart, and corrected them likewise. That changed their energies by +0.08 eV at 0, +0.03 eV at −1 with the hole trapped and +0.09 eV at −2. The results include those changes, while the structures and the relaxation that follows a capture are the first cell's. Any other charge takes the change of the nearest one that was repeated without a trapped carrier. Counting from the valence-band top, the first cell alone gave (0/−2) at 1.32 eV.", "The level (0/−2) takes more than one electron at once (negative U), and there the charge −1 lies 0.21 eV higher with its hole self-trapped (and its self-interaction taken out).", "At a charge of −2, it has 6 O at 2.05 to 2.22 Å, where Nb had 6 O at 1.80 to 2.22 Å.", "The following capture's numbers are only for information, and aren't settled, since one of its two states is never stable. At a charge of −1 the defect can capture an electron from the conduction-band bottom, which frees 2.95 eV. The atoms then move, by 2.7 amu^½ Å in mass-weighted distance, and give 1.33 eV to phonons, so the emission peaks at 1.61 eV. Of that relaxation, 0.35 eV is the correction for the cell's size, mostly for the ions' polarisation beyond it. The motion and its forces are only those within the cell. By the forces that set off that motion, the phonons' mean energy is 54 meV, and so the Huang–Rhys factor is 25. That makes the band 0.63 eV wide at half its height in the cold, and 0.71 eV at 300 K. The two states' parabolas cross 0.49 eV up, which is the classical barrier to capture without light. Any error in HSE06's gap passes into these energies. This capture is at the level (−1/−2), 1.11 eV above the valence-band top and 2.95 eV below the conduction-band bottom. That isn't among the levels above, since the state at a charge of −1 misses being stable by 0.21 eV where it comes nearest. In that state the hole traps itself. 74% of its orbital is on one O. The O's bond to Nb, of 1.83 Å, lengthens by 0.24 Å, and its bond to In, of 2.05 Å, lengthens by 0.03 Å.", "With the Fermi level at the valence-band top, the formation energy is 5.07 eV at a charge of −1. By these runs that charge is never stable.", "O₂ is taken as no richer than at 1000 K and 1 bar, and all else is at 0 K. With the Fermi level less than 0.97 eV below the conduction-band bottom its energy is below zero, so it would form until it had pushed the Fermi level back.", "In such a compound of Nb, HSE06's gap may be too wide as well as too narrow, and the levels' depths err with it. The edges' error also passes into the formation energies of charged states, and of those with a shallow or localised carrier.", "The chemical potentials rest on energies at 0 K in r²SCAN, by our DFT code, of the elements, the host and any competing phases, each relaxed within its symmetry and searched for lower magnetic states in small cells. Those phases were picked from lists of known and predicted crystals by earlier calculations and learned potentials' estimates, so one may have been missed. Unmeasured cells that seem to be only the host with a little of the guest weren't counted.", "Between the charges 0 and −2 this In's Bader charge changes by only 0.01 e, so the carriers that make that difference probably lie mostly on the host's atoms."], "on HSE06": ["Our DFT code then relaxed the perfect cell and three of the defect's structures in HSE06, on the same lattice. The perfect cell's atoms moved by up to 0.11 Å, which gained 1.05 eV, and the defect's structures were given the same moves beforehand. The valence-band top and the gap of 4.08 eV are HSE06's by our DFT code for the crystal's own cell, whose atoms were relaxed likewise, but on a k-mesh and with its symmetry kept. That widened the gap by 0.02 eV.", "At each structure's end our DFT code searched for a lower electronic state, with the net spin free. The atoms were held in that search, so it can miss a state that is lower only once they have moved. For the states that count it found none more than 0.03 eV lower.", "With r²SCAN, VASP also relaxed the states that are stable or nearly so in a larger supercell, of 168 atoms whose images lie 12.8 Å apart, and corrected them likewise. That changed their energies by +0.08 eV at 0, +0.03 eV at −1 and +0.09 eV at −2. HSE06 wasn't run in that cell, and its energies at those charges are given the same changes. Any other charge takes the change of the nearest one that was repeated without a trapped carrier. Where its own hole is spread and not trapped, that state takes the change of the one without it.", "As the Fermi level rises through the gap, the defect's charge goes from 0 to −2. (0/−2) lies 1.30 eV above the valence-band top and 2.78 eV below the conduction-band bottom. It takes more than one electron at once, but there the charge −1 lies 0.08 eV higher, so near that a negative U isn't shown. No positive state was found to be stable in the gap.", "Counting from the valence-band top, the study from r²SCAN's energies, in HSE06's gap of 4.06 eV on r²SCAN's structure, has (0/−2) at 1.32 eV.", "At a charge of −2, it has 6 O at 2.05 to 2.21 Å, where Nb had 6 O at 1.76 to 2.22 Å.", "The defect's own relaxation in HSE06 gained 0.18 eV at 0, 0.09 eV at −1 and 0.10 eV at −2.", "The following capture's numbers are only for information, and aren't settled, since one of its two states isn't counted as stable. At a charge of 0 the defect can capture an electron from the conduction-band bottom, which frees 2.70 eV. Its luminescence isn't settled, since with the atoms held the charge of −1 didn't stay on the defect, so these numbers are only for information. The atoms then move, by 5.7 amu^½ Å in mass-weighted distance, and give 2.90 eV to phonons, which is more than that, so it gives off no light. Of that relaxation, 0.23 eV is the correction for the cell's size, mostly for the ions' polarisation beyond it. The motion and its forces are only those within the cell. By the forces that set off that motion, the phonons' mean energy is 22 meV, and so the Huang–Rhys factor is 131. The two states' parabolas cross 0.00 eV up, which is the classical barrier to capture without light. Any error in HSE06's gap passes into these energies. This capture is at the level (0/−1), 1.38 eV above the valence-band top and 2.70 eV below the conduction-band bottom. That isn't among the levels above, since the state at a charge of −1 misses being stable by 0.08 eV where it comes nearest.", "In such a compound of Nb, HSE06's gap may be too wide as well as too narrow, and the levels' depths err with it."], "on DD-RSH-CAM": ["Our DFT code then relaxed the perfect cell and four of the defect's structures in DD-RSH-CAM, on the same lattice. The perfect cell's atoms moved by up to 0.15 Å, which gained 1.88 eV, and the defect's structures were given the same moves beforehand. The valence-band top and the gap of 4.82 eV are DD-RSH-CAM's by our DFT code for the crystal's own cell, whose atoms were relaxed likewise, but on a k-mesh and with its symmetry kept. That hardly changed the gap. DD-RSH-CAM's share of exact exchange falls from 100% at short range to 18% at long range, which is the inverse of the crystal's electronic permittivity, and is half way between at 0.3 Å. Where a band edge is made of d levels whose shell isn't full, DD-RSH-CAM's gap can be far too wide: by 1 to 3 eV in the monoxides from MnO to NiO (Liu et al., 2020, J. Phys.: Condens. Matter 32, 015502). In our tests it is 0.7 eV too wide in TiO₂, whose shell is empty, and in LiCoO₂, whose cobalt has no moment, it is 6.5 eV where HSE06 gives 4.2.", "At each structure's end our DFT code searched for a lower electronic state, with the net spin free. The atoms were held in that search, so it can miss a state that is lower only once they have moved. For the states that count it found none more than 0.03 eV lower.", "At a charge of 0 the defect was also relaxed from this hybrid's state at a charge of −1, with a further hole put on another O nearby, which gave no clearly lower state with that hole trapped.", "With r²SCAN, VASP also relaxed the states that are stable or nearly so in a larger supercell, of 168 atoms whose images lie 12.8 Å apart, and corrected them likewise. That changed their energies by +0.08 eV at 0, +0.03 eV at −1 and +0.09 eV at −2. DD-RSH-CAM wasn't run in that cell, and its energies at those charges are given the same changes. Any other charge takes the change of the nearest one that was repeated without a trapped carrier. Where its own hole is spread and not trapped, that state takes the change of the one without it.", "As the Fermi level rises through the gap, the defect's charge goes from 0 to −1, then −2. (0/−1) lies 1.61 eV above the valence-band top and 3.21 eV below the conduction-band bottom. (−1/−2) lies 2.07 eV above the valence-band top and 2.75 eV below the conduction-band bottom. No positive state was found to be stable in the gap.", "Counting from the valence-band top, the study from r²SCAN's energies, in HSE06's gap of 4.1 eV, has (0/−2) at 1.32 eV. That puts (0/−2) 2.74 eV below HSE06's conduction-band bottom.", "At a charge of −2, it has 6 O at 2.05 to 2.21 Å, where Nb had 6 O at 1.75 to 2.21 Å.", "The defect's own relaxation in DD-RSH-CAM gained 0.32 eV at 0, 0.12 eV at −1 and 0.14 eV at −2.", "At a charge of −1 the defect can capture an electron from the conduction-band bottom, which frees 2.75 eV. The atoms then move, by 3.0 amu^½ Å in mass-weighted distance, and give 1.81 eV to phonons, so the emission peaks at 0.94 eV. Of that relaxation, 0.34 eV is the correction for the cell's size, mostly for the ions' polarisation beyond it. The motion and its forces are only those within the cell. By the forces that set off that motion, the phonons' mean energy is 50 meV, and so the Huang–Rhys factor is 36. That makes the band 0.71 eV wide at half its height in the cold, and 0.82 eV at 300 K. The two states' parabolas cross 0.12 eV up, which is the classical barrier to capture without light. Any error in DD-RSH-CAM's gap passes into these energies. Stiff modes rule the phonons' mean energy, so the Huang–Rhys factor is a lower bound. This hybrid's light, as it's calculated here, wasn't checked against measurement.", "The search can miss holes that are trapped on separate anions, and the hybrid was given a further start for them only where its notes say so, on one choice of atoms. So a state with several holes may lie lower than any here, by some tenths of an eV or more, which would move or add levels on the valence band's side."]}, "run_times": ["HSE06 single point, with a search for lower states, in our DFT code, 2 runs (70 atoms): 276 to 1,754 s each on 8 vCPUs (AMD EPYC).", "HSE06 relaxation, with a search for lower states, in our DFT code, 4 runs (70 atoms): 216 to 2,333 s each on 8 vCPUs (AMD EPYC, Intel Xeon).", "HSE06 band edges of the host in our DFT code (14 atoms): 23 s on 16 vCPUs (AMD EPYC).", "HSE06 relaxation of the host's own cell in our DFT code (14 atoms): 71 s on 8 vCPUs (AMD EPYC).", "HSE06 band edges of the host in our DFT code (14 atoms): 105 s on 8 vCPUs (Intel Xeon).", "DD-RSH-CAM single point, with a search for lower states, in our DFT code, 2 runs (70 atoms): 168 to 458 s each on 8 vCPUs (AMD EPYC).", "DD-RSH-CAM relaxation, with a search for lower states, in our DFT code, 5 runs (70 atoms): 336 to 1,945 s each on 8 vCPUs (AMD EPYC, Intel Xeon).", "DD-RSH-CAM band edges of the host in our DFT code (14 atoms): 26 s on 16 vCPUs (AMD EPYC).", "DD-RSH-CAM relaxation of the host's own cell in our DFT code (14 atoms): 243 s on 8 vCPUs (Intel Xeon).", "DD-RSH-CAM band edges of the host in our DFT code (14 atoms): 176 s on 8 vCPUs (Intel Xeon).", "HSE06 single point of a reference in our DFT code, 2 runs (1 atoms): 20 to 26 s each on 8 vCPUs (AMD EPYC).", "r²SCAN single point, with a search for lower states, in our DFT code, 3 runs (70 atoms): 35 to 86 s each on 8 vCPUs (AMD EPYC, Intel Xeon).", "r²SCAN single point of a reference in our DFT code, 2 runs (1 atoms): 4 to 5 s each on 8 vCPUs (AMD EPYC)."]}